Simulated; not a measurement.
{"formula": "Rb2NiIO6", "space_group": "C2/m", "property": "electric field gradients and quadrupole couplings", "method": {"name": "r²SCAN", "program": "our DFT code", "known_error": "In our tests on 74 crystals, none a known magnet or with a U, 83 quadrupole couplings lay typically 10% from the measured ones, but small ones can be far off, and in four salts with nearly degenerate d orbitals Fe's Mössbauer splittings were mostly 1.6 to 3 times too large."}, "notes": ["The gradients are for atoms at rest. Vzz is the tensor's principal value of largest size. A coupling is the size of eQVzz/h, for the isotope's tabulated quadrupole moment Q (Stone, IAEA, INDC(NDS)-0833, 2021). A site's number counts its element's sites in the structure's order.", "Spin–orbit coupling is left out, which can move the gradients at and beside I. In our tests it moved some heavy elements' by next to nothing, and Bi's in Bi₂Se₃ by over half.", "The gradient at Ni is less sure than the known error says. In our repeats of gradients over 0.3 × 10²¹ V/m² that passed our other checks, our DFT code's and VASP's sizes differed by over a quarter at 17 of 48 sites of Ni and 12 of 44 of Ir, against 4% of all others.", "The gradients are those of the magnetic state, whose order, uneven filling of the orbitals or slight distortion can give a site a gradient or an asymmetry that the structure's symmetry forbids. Where it makes a site's atoms differ, the largest is given. An NQR line leaves out the hyperfine field of that order, which would split it.", "The remaining notes are on the crystal's structure and ground state.", "r²SCAN can choose the wrong magnetic order, or give one to a crystal that really has none."], "caution": "The crystal's structure or ground state is in some doubt; see the notes after the results.", "values": {"sites": {"Rb": {"Vzz_1e21_V_per_m2": 3.5, "asymmetry": 0.25, "isotope": "87Rb", "quadrupole_coupling_size_MHz": 11.3, "highest_NQR_line_MHz": 5.7}, "Ni": {"Vzz_1e21_V_per_m2": -6.69, "asymmetry": 0.29, "isotope": "61Ni", "quadrupole_coupling_size_MHz": 26.2, "highest_NQR_line_MHz": 13.3}, "I": {"Vzz_1e21_V_per_m2": -9.56, "asymmetry": 0.02, "Vzz_axis": "towards a neighbouring O", "isotope": "127I", "quadrupole_coupling_size_MHz": 159, "highest_NQR_line_MHz": 47.7}, "O1": {"Vzz_1e21_V_per_m2": 13.7, "asymmetry": 0.51, "isotope": "17O", "quadrupole_coupling_size_MHz": 8.5, "highest_NQR_line_MHz": 2.44}, "O2": {"Vzz_1e21_V_per_m2": -13.5, "asymmetry": 0.56, "isotope": "17O", "quadrupole_coupling_size_MHz": 8.38, "highest_NQR_line_MHz": 2.39}}}, "structure": {"cell": {"a": 10.738, "b": 6.043, "c": 5.151, "beta": 94.1}, "sites": [["Rb", "4i", 0.3299, 0, 0.7939], ["Ni", "2a", 0, 0, 0], ["I", "2c", 0, 0, 0.5], ["O", "4i", 0.1446, 0, 0.3202], ["O", "8j", 0.0611, 0.2062, 0.7606]], "relaxed_in": "r²SCAN", "starting_structure": "a calculated one from the Alexandria database"}, "ground_state": {"method": "r²SCAN", "program": "our DFT code", "energy_above_hull_meV_per_atom": 69, "magnetic_order": "antiferromagnetic"}, "notes_on_the_results": {"notes": ["By Löwdin's projections, I's p orbital along the axis of Vzz holds 0.84 electrons, and the two across it 0.85 each on average. These counts move charge from anions to cations, so they compare only between sites with like neighbours, and to about 0.03 electron. In our tests an imbalance of under 0.2 electron followed the gradient poorly.", "The remaining notes are on the crystal's structure and ground state.", "The crystal's relaxation began in space group P-3m1 with 10 atoms in the primitive cell, and didn't keep that symmetry.", "Without a U, the gap in r²SCAN of a compound with moments on an open d shell can be several times too narrow."]}, "run_times": {"this_property": ["Our DFT code, r²SCAN single point with electric field gradients (20 atoms, 120 k-points, spin-polarised): 29 s on 16 vCPUs (Intel Xeon).", "Our DFT code, r²SCAN single point (20 atoms, 120 k-points, spin-polarised): 30 s on 16 vCPUs (Intel Xeon).", "Together these used 16 vCPU-minutes."]}}